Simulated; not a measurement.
{"formula": "YMgNi2In4", "space_group": "Amm2", "property": "Bader charges", "method": {"name": "r²SCAN, with Bader's analysis of the density", "program": "our DFT code", "known_error": "In our tests on over 100 crystals, our DFT code's and VASP's mean charges of an element differed by 0.01 e in the median, and by about 0.3 e at most, in perchlorates, where our DFT code's match a calculation with all the electrons."}, "notes": ["Sites are numbered by element in the order of the structure's list, and are given only where an element's atoms differ by 0.05 e or more.", "A Bader charge is not an oxidation state: in a salt it's usually smaller, and in an alloy it also counts how the atoms share the space.", "Our own script averages the atoms' charges, and gives any maximum of the density on a bond between two like atoms of a non-metal or metalloid to those atoms.", "Electrons between the atoms, as in an electride, count as an atom's unless the density has a maximum there."], "values": {"mean_charges_e": {"Y": 1.61, "Mg": 1.53, "Ni": -0.96, "In": -0.3}, "charges_of_unlike_sites_e": {"Ni1": -0.91, "Ni2": -1.01, "In1": -0.35, "In2": -0.26}, "mean_basin_volumes_Å3": {"Y": 16.5, "Mg": 7.6, "Ni": 18.9, "In": 24.3}}, "structure": {"cell": {"a": 7.396, "b": 4.248, "c": 10.134}, "sites": [["Y", "2a", 0, 0, 0], ["Mg", "2b", 0.5, 0, 0.1261], ["Ni", "2a", 0, 0, 0.2801], ["Ni", "2b", 0.5, 0, 0.8536], ["In", "4c", 0.2063, 0, 0.7078], ["In", "4c", 0.3041, 0, 0.4171]], "relaxed_in": "r²SCAN", "starting_structure": "a calculated one from the Open Quantum Materials Database"}, "ground_state": {"method": "r²SCAN", "program": "our DFT code", "energy_above_hull_meV_per_atom": 14, "magnetic_order": "none"}, "run_times": {"this_property": ["Our DFT code, r²SCAN single point with Bader charges (8 atoms, 600 k-points): 53 s on 4 vCPUs (AMD EPYC)."]}}